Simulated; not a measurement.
{"formula": "Sc5In2Bi", "space_group": "I4/mcm", "property": "Bader charges", "method": {"name": "r²SCAN, with Bader's analysis of the density", "program": "our DFT code", "known_error": "In our tests on over 100 crystals, our DFT code's and VASP's mean charges of an element differed by 0.01 e in the median, and by about 0.3 e at most, in perchlorates, where our DFT code's match a calculation with all the electrons."}, "notes": ["Sites are numbered by element in the order of the structure's list, and are given only where an element's atoms differ by 0.05 e or more.", "A Bader charge is not an oxidation state: in a salt it's usually smaller, and in an alloy it also counts how the atoms share the space.", "Our own script averages the atoms' charges, and gives any maximum of the density on a bond between two like atoms of a non-metal or metalloid to those atoms.", "Electrons between the atoms, as in an electride, count as an atom's unless the density has a maximum there.", "The values leave out spin–orbit coupling."], "caution": "The crystal's structure or ground state is in some doubt; see the notes after the results.", "values": {"mean_charges_e": {"Sc": 1.25, "In": -1.99, "Bi": -1.97}, "charges_of_unlike_sites_e": {"Sc1": 1.42, "Sc2": 1.21}, "mean_basin_volumes_Å3": {"Sc": 14.9, "In": 35.8, "Bi": 42.1}, "electrons_outside_the_atoms_per_formula_unit": 0.32}, "structure": {"cell": {"a": 7.917, "c": 12.168}, "sites": [["Sc", "4c", 0, 0, 0], ["Sc", "16l", 0.1506, 0.6506, 0.1513], ["In", "8h", 0.3518, 0.8518, 0], ["Bi", "4a", 0, 0, 0.25]], "relaxed_in": "r²SCAN", "starting_structure": "a calculated one from the Alexandria database"}, "ground_state": {"method": "r²SCAN", "program": "our DFT code", "energy_above_hull_meV_per_atom": 61, "magnetic_order": "none"}, "notes_on_the_results": {"notes": ["The density has maxima away from the nuclei, whose 0.32 electrons per formula unit belong to no atom.", "The remaining notes are on the crystal's structure and ground state.", "Started from a learned potential's guess instead, DFT relaxes the crystal into another form, with space group I4/mcm and 23.95 Å³ per atom, which is 6 meV per atom lower, and which the energy above the hull doesn't count."]}, "run_times": {"this_property": ["Our DFT code, r²SCAN single point with Bader charges (16 atoms, 245 k-points): 40 s on 4 vCPUs (Intel Xeon)."]}}